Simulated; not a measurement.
{"formula": "Mg14NiGa", "space_group": "Amm2", "property": "orbital make-up of the electronic states", "method": {"name": "r²SCAN, with Löwdin's projections of the states", "program": "our DFT code", "known_error": "In our tests on 61 crystals, our DFT code and VASP agreed within 0.05 eV on a centre and 1 point on a share nine times in ten, but another choice of orbitals often changes a share by 10 to 60% of itself, and typically moves a centre by 0.1 eV, or by 0.3 for an early metal's d and 0.7 for a metal's p."}, "notes": ["Our DFT code projects the states on free atoms' orbitals, made orthogonal by Löwdin's method, and our own script averages over energy, so counts and shares are approximate.", "A shell's centre is the mean energy of the middle 80% of its filled states, over all its element's atoms, and its marks are the means around their 10% and 90% points. Its count includes its share of the bonds, so a formally empty shell has one too.", "Energies are from the Fermi level, and states are counted down to −12 eV, or −17 for Ga 4s and Ga 4p. A shell may have gaps between its marks, so its centre is a mean and needn't be a level. Weight in a distant band can pull a mark far out, and the centre too.", "Densities of states are of both spins, and are converged to about 5%, except beside narrow peaks and in dips. Those at the Fermi level are averaged over about 0.1 eV, so beside a steep edge they take in its tail."], "caution": "Some of these results are doubtful; see the notes after them.", "structure": {"cell": {"a": 9.864, "b": 6.315, "c": 10.676}, "sites": [["Mg", "2a", 0, 0, 0], ["Mg", "2a", 0, 0, 0.4994], ["Mg", "4c", 0.2493, 0, 0.6705], ["Mg", "4c", 0.255, 0, 0.1688], ["Mg", "4d", 0, 0.2492, 0.2543], ["Mg", "4e", 0.5, 0.2474, 0.2315], ["Mg", "8f", 0.2786, 0.2423, 0.9263], ["Ni", "2b", 0.5, 0, 0.0149], ["Ga", "2b", 0.5, 0, 0.5025]], "relaxed_in": "r²SCAN", "starting_structure": "a calculated one from the Alexandria database"}, "values": {"filled_shells": {"Ni 3d": {"electrons_per_atom": 9.1, "centre_eV": -1.32, "lower_mark_eV": -2.0, "upper_mark_eV": -0.7}, "Ga 4s": {"electrons_per_atom": 1.7, "centre_eV": -6.26, "lower_mark_eV": -8.0, "upper_mark_eV": -2.1}, "Ga 4p": {"electrons_per_atom": 3.6, "centre_eV": -2.71, "lower_mark_eV": -5.2, "upper_mark_eV": -0.7}}, "states_at_the_fermi_level_per_eV_per_atom": 0.35, "mean_states_per_eV_per_atom_in_ranges_from_the_fermi_level": {"−1.5 to 0 eV": 0.59, "−0.3 to 0 eV": 0.34, "0 to 0.3 eV": 0.34, "0 to 1.5 eV": 0.41}, "shares_at_the_fermi_level_percent": {"Ni 3d": 8, "Ga 4p": 7, "Ga 4s": 2, "the rest": 83}, "states_at_the_fermi_level_per_eV_per_atom_of_its_element": {"Ni 3d": 0.46, "Ga 4s": 0.11, "Ga 4p": 0.39}}, "ground_state": {"method": "r²SCAN", "program": "our DFT code", "energy_above_hull_meV_per_atom": 83, "magnetic_order": "none"}, "notes_on_the_results": {"notes": ["Within 1.5 eV of the Fermi level the density of states, per eV and atom and averaged over about 0.1 eV, is highest (1.14) at the lower end of that range. Within 1.5 eV of the Fermi level it is lowest (0.33) at +0.15 eV.", "The rest of the states lies in shells that aren't named, such as most elements' outer s, or in no orbital, as between the atoms. At the Fermi level it is so large that the named shells are a poor description. Most metals' empty p shells aren't projected on, so their neighbours' counts and shares take in part of that weight."]}, "run_times": {"this_property": ["Our DFT code, r²SCAN single point with density of states (16 atoms, 196 k-points, 1,008-point k-mesh for the density of states): 65 s on 16 vCPUs (AMD EPYC)."]}}